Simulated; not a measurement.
{"formula": "Pt3Cu3In2", "space_group": "Pmmm", "property": "relaxed structure and formation energy", "method": {"name": "r²SCAN", "program": "our DFT code", "known_error": "On alloys and other crystals with few anions or none in our tests, it missed measured formation enthalpies by 0.05 eV per atom and volumes by 1.5% on average. Its competing phases and elements may have used any of our builds. Put on one zero, their energies agreed within 0.13 meV per atom in nine of ten, but about one magnetic run in fifty ended in another state."}, "notes": ["A learned potential took the relaxation's first steps, and DFT finished it. No distortion of lower symmetry was looked for, except any that an order of spins or orbitals brings, so the crystal may be unstable against one.", "The values with spin–orbit coupling rest on a further run, with no atom moved. All the others leave it out. In our tests on six compounds, our DFT code and VASP differed by 0.01 eV per atom on average in the coupling's effect on the formation energy.", "The hull is built from a list of measured and predicted phases of these elements, in the same method. Most of those were relaxed by a learned potential and then loosely by DFT, which in a few left the potential's cell as it was.", "In our tests the cohesive energies of 22 transition metals missed by 0.4 eV per atom on average, and a compound carries its elements' errors in proportion.", "The states at the Fermi level are averaged over about 0.1 eV.", "A label such as Pt1 counts that element's sites, in the structure's order.", "The formation energy is relative to fcc Pt, fcc Cu and tetragonal In.", "Our list of phases has no other structure of this formula, so none was compared."], "structure": {"cell": {"a": 3.993, "b": 3.946, "c": 7.648}, "sites": [["Pt", "1a", 0, 0, 0], ["Pt", "1c", 0, 0, 0.5], ["Pt", "1f", 0.5, 0.5, 0], ["Cu", "1h", 0.5, 0.5, 0.5], ["Cu", "2r", 0, 0.5, 0.2518], ["In", "2s", 0.5, 0, 0.2522]], "relaxed_in": "r²SCAN", "before_relaxation": {"source": "a guess, made by putting other elements into a known structure and scaling its cell", "space_group": "Pmmm", "cell": {"a": 4.056, "b": 4.085, "c": 7.535}, "sites": [["Pt", "1a", 0, 0, 0], ["Pt", "1c", 0, 0, 0.5], ["Pt", "1f", 0.5, 0.5, 0], ["Cu", "1h", 0.5, 0.5, 0.5], ["Cu", "2r", 0, 0.5, 0.2551], ["In", "2s", 0.5, 0, 0.2506]]}}, "values": {"formation_energy_eV_per_atom": -0.334, "energy_above_hull_meV_per_atom": 58, "cohesive_energy_eV_per_atom": 4.52, "band_gap_eV": 0.0, "states_at_fermi_level_per_eV_per_atom": 0.24, "unenhanced_sommerfeld_coefficient_mJ_per_K2_per_mol_of_atoms": 0.58, "density_g_per_cm3": 13.86, "volume_Å3_per_atom": 15.06, "magnetic_order": "none", "formation_energy_with_spin_orbit_eV_per_atom": -0.312, "band_gap_with_spin_orbit_eV": 0.0, "states_at_fermi_level_with_spin_orbit_per_eV_per_atom": 0.25, "dimensions_of_bonding": 3, "is_polar": false, "nearest_neighbours_Å": {"Cu–In": 2.74, "Pt–Cu": 2.74, "Pt–In": 2.75}, "neighbours": {"Pt1": "4 Cu at 2.76 Å, 4 In at 2.78 Å and 4 Pt at 2.81 Å [cuboctahedron]", "Pt2": "8 Cu (4 at 2.74 and 4 at 2.81 Å) and 4 In at 2.75 Å [cuboctahedron]", "Pt3": "4 In at 2.76 Å, 4 Cu at 2.77 Å and 4 Pt at 2.81 Å [cuboctahedron]", "Cu1": "4 In at 2.74 Å, 4 Cu at 2.75 Å and 4 Pt at 2.81 Å [cuboctahedron]", "Cu2": "6 Pt (2 at 2.74, 2 at 2.76 and 2 at 2.77 Å), 2 Cu at 2.75 Å and 4 In at 2.81 Å [cuboctahedron]", "In": "6 Cu (2 at 2.74 and 4 at 2.81 Å) and 6 Pt (2 at 2.75, 2 at 2.76 and 2 at 2.78 Å) [cuboctahedron]"}, "shortest_distances_of_other_pairs_Å": {"In–In": 3.79}, "lowest_mixture_of_other_formulas": [{"formula": "PtCu3", "space_group": "Pm-3m", "share_of_atoms": 0.5, "formation_energy_eV_per_atom": -0.158, "structure_is_from": "the Materials Project"}, {"formula": "PtIn", "space_group": "P6_3/mmc", "share_of_atoms": 0.5, "formation_energy_eV_per_atom": -0.626, "structure_is_from": "OQMD"}], "energy_above_that_mixture_meV_per_atom": 58}, "notes_on_the_results": {"notes": ["No lower state came from starting with parallel spins."]}, "run_times": {"relaxation_and_ground_state": ["The learned potential PET-MAD, first guess at the structure, which DFT may not use (8 atoms): 11 s on 4 vCPUs (AMD EPYC).", "Our DFT code, r²SCAN single point, 5 runs (8 atoms): from 8 s (280 k-points, light settings) to 21 s (800 k-points) on 4 vCPUs (AMD EPYC), summing to 71 s.", "Our DFT code, r²SCAN relaxation, 2 runs (8 atoms): 8 s (320 k-points, 4 steps) and 18 s (800 k-points, 5 steps) on 16 vCPUs (AMD EPYC).", "Our DFT code, r²SCAN single point with band energies (8 atoms, 392 k-points, bands at 330 k-points): 11 s on 16 vCPUs (AMD EPYC).", "Our DFT code, r²SCAN single point with density of states (8 atoms, 144 k-points, 1,152-point k-mesh for the density of states): 22 s on 4 vCPUs (AMD EPYC).", "Our DFT code, r²SCAN+SOC single point with density of states (8 atoms, 144 k-points, 1,152-point k-mesh for the density of states): 14 s on 16 vCPUs (AMD EPYC).", "Together these used 21 vCPU-minutes."]}}